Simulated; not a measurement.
{"formula": "Y6SnTe3S2", "space_group": "C2/m", "property": "electric field gradients and quadrupole couplings", "method": {"name": "r²SCAN+rVV10", "program": "dft", "known_error": "In our tests on 74 crystals, 83 quadrupole couplings of various elements lay typically 10% from the measured ones, and within 25% four times in five, though small ones can be far off."}, "notes": ["The gradients are for atoms at rest. Vzz is the tensor's principal value of largest size. A coupling is the size of eQVzz/h, for the isotope's tabulated quadrupole moment Q (Stone, IAEA, INDC(NDS)-0833, 2021). A site's number counts its element's sites in the structure's order.", "Spin–orbit coupling is left out, which can move the gradients at and beside Sn and Te. In our tests it moved some heavy elements' by next to nothing, and Bi's in Bi₂Se₃ by over half."], "caution": "Some of these results are doubtful; see the notes after them.", "structure": {"cell": {"a": 7.215, "b": 12.472, "c": 7.442, "beta": 108.81}, "sites": [["Y", "4i", 0.2784, 0, 0.7866], ["Y", "8j", 0.2469, 0.1744, 0.2184], ["Sn", "2a", 0, 0, 0], ["Te", "2d", 0, 0.5, 0.5], ["Te", "4h", 0, 0.1614, 0.5], ["S", "4g", 0, 0.3322, 0]], "relaxed_in": "r²SCAN+rVV10", "starting_structure": "a calculated one from the Alexandria database"}, "values": {"sites": {"Y1": {"Vzz_1e21_V_per_m2": -4.25, "asymmetry": 0.12}, "Y2": {"Vzz_1e21_V_per_m2": -4.26, "asymmetry": 0.07}, "Sn": {"Vzz_1e21_V_per_m2": null}, "Te1": {"Vzz_1e21_V_per_m2": -5.95, "asymmetry": 0.54}, "Te2": {"Vzz_1e21_V_per_m2": 4.55, "asymmetry": 0.78}, "S": {"Vzz_1e21_V_per_m2": 0.35, "asymmetry": 0.45, "Vzz_axis": "along c", "isotope": "33S", "quadrupole_coupling_size_MHz": 0.595, "highest_NQR_line_MHz": 0.308}}}, "ground_state": {"method": "r²SCAN+rVV10", "program": "dft", "energy_above_hull_meV_per_atom": 47, "magnetic_order": "none"}, "notes_on_the_results": {"notes": ["In 10²¹ V/m², Vzz comes out as +0.69 (asymmetry 0.28) at Sn. That isn't given as a value, since it changes much with the k-points.", "By Löwdin's projections, S's p orbital along the axis of Vzz holds 1.58 electrons, and the two across it 1.57 each on average. These counts move charge from anions to cations, so they compare only between sites with like neighbours, and to about 0.03 electron. In our tests an imbalance of under 0.2 electron followed the gradient poorly.", "At Y1, Y2, Te1 and Te2, a coarser mesh of k-points may change the gradient by up to a quarter, or by 0.04 × 10²¹ V/m² where it is small."]}, "run_times": {"this_property": ["r²SCAN+rVV10 single point with electric field gradients, 2 runs (12 atoms): 15 s (288 k-points) and 32 s (648 k-points) on 16 vCPUs (AMD EPYC).", "r²SCAN+rVV10 single point (12 atoms, 288 k-points): 20 s on 16 vCPUs (AMD EPYC).", "Together these used 18 vCPU-minutes."]}}